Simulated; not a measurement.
{"material": "amorphous Ta₅₈Ga₄₂ oxide", "family": "optical oxide films and glasses", "design": {"base": "Ta", "second": "Ga", "second_percent": 42, "third": null, "third_percent": 0, "fourth": null, "fourth_percent": 0}, "nominal_atomic_percent": {"Ga": 13.64, "O": 67.53, "Ta": 18.83}, "method": "One cell of this glass, which learned potentials quenched from the melt and DFT then relaxed. One cell's values scatter about the glass's. Springs kept the hot anions from pairing. So fast a quench leaves more disorder than a real glass has, and the composition may really crystallise or unmix. VASP then calculated the cells in r²SCAN+rVV10 at one k-point, without spin. A learned potential proposes how the ions follow a strain or a field, and directions in which it slides are pinned. That can leave one cell's modulus a fifth too high. The moduli are Voigt's averages, an upper bound. Neighbours are counted within 1.32 times the cation's usual distance to its three nearest anions, and their means are over the cations. The mean bond length averages each kind of bond's median. The formation energy is from the elements' crystals and molecules, with no correction. The electrons' responses are plain r²SCAN's. The spectrum is of independent electrons on a finer mesh, with the empty bands raised by HSE06's shift. Tauc's line is fitted where α is 30,000 to 200,000 per cm, and no gap is given where it ends well below the cells' lowest transitions. The index is at 633 nm, from ε∞ in a finite field, with that spectrum's dispersion.", "check_against_measurements": {"summary": "Against measurements on dense films and bulk glasses of oxides and oxynitrides, this method's mean error, and its root-mean-square error in a change, were: density 1% low and 5% (45 cases); Young's modulus 18% low and 21% (29 cases); index 1% high and 3% (34 cases); dielectric constant κ 3% low and 37% (76 cases); Tauc gap 13% low and 23% (31 cases, and 1 with no value). Over amorphous materials of all sorts, they were 1% high and 2% for 50 bond lengths, and 1% high and 13% for 53 coordination numbers. No formation energy or thermal conductivity was compared.", "properties": {"density": {"bar": "met", "least_change_taken_as_resolved": "12%"}, "Young's modulus": {"bar": "missed, with an error in a change of 21% (23% among films), against a bar of 11% and 64% for predicting no change", "least_change_taken_as_resolved": "26%"}, "refractive index": {"bar": "missed, with an error in a change of 4.1% among films, against a bar of 3.5% and 19% for predicting no change", "least_change_taken_as_resolved": "7%"}, "dielectric constant κ": {"bar": "missed, with an error in a change of 37% (45% among films), against a bar of 15% and 90% for predicting no change", "least_change_taken_as_resolved": "57%"}, "Tauc gap": {"bar": "missed, with an error in a change of 23%, against a bar of 9% and 39% for predicting no change", "least_change_taken_as_resolved": "26%"}, "mean bond length": {"bar": "missed, with an error in a change of 2.7% among films, against a bar of 2% and 22% for predicting no change", "least_change_taken_as_resolved": "4%"}, "mean coordination number": {"bar": "missed, with an error in a change of 13% (15% among films), against a bar of 10% and 69% for predicting no change", "least_change_taken_as_resolved": "17%"}}}, "atoms_in_the_cell": {"Ga": 13, "O": 67, "Ta": 19}, "density_g_per_cm3": 6.741, "youngs_modulus_gpa": 101.965, "mean_coordination": 5.125, "mean_bond_length_angstrom": 1.931, "formation_energy_ev_per_atom": -2.666, "static_dielectric_constant": 15.35, "refractive_index": 2.008, "tauc_gap_ev": 4.81, "bulk_modulus_gpa": 72.706, "shear_modulus_gpa": 40.262, "electronic_dielectric_constant": 3.889, "hse06_gap_between_levels_at_gamma_ev": 4.853, "failures": [], "structure_from_the_learned_potential": {"cubic_cell_side_angstrom": 11.104, "positions_angstrom": {"Ga": [[2.944, 7.394, 1.593], [5.456, 10.651, 9.231], [0.541, 3.113, 4.762], [3.822, 1.953, 7.502], [1.697, 2.656, 1.779], [4.43, 7.394, 9.906], [10.037, 9.177, 10.922], [8.617, 2.227, 3.029], [9.951, 3.204, 7.312], [7.512, 4.915, 3.848], [2.968, 7.005, 4.307], [3.487, 2.485, 10.495], [5.312, 9.37, 3.223]], "O": [[1.834, 7.661, 5.529], [1.748, 6.586, 2.845], [6.801, 4.812, 1.12], [0.278, 9.781, 3.921], [9.906, 0.918, 2.821], [4.194, 5.899, 1.586], [10.496, 2.348, 5.847], [7.856, 5.859, 8.658], [4.854, 1.687, 4.531], [2.092, 9.262, 9.267], [5.609, 0.229, 11.066], [9.9, 6.762, 2.804], [2.332, 9.193, 1.243], [1.586, 10.156, 6.578], [0.203, 0.236, 8.897], [2.837, 7.057, 10.865], [0.479, 5.052, 4.775], [4.553, 9.182, 10.46], [5.762, 10.164, 4.796], [8.164, 7.152, 0.411], [6.927, 9.052, 2.396], [10.434, 7.376, 5.46], [3.698, 5.427, 4.912], [3.928, 3.562, 6.424], [0.978, 5.479, 9.462], [5.004, 2.819, 0.508], [8.139, 3.0, 7.513], [3.397, 3.386, 2.548], [4.366, 2.919, 8.986], [6.499, 1.242, 9.088], [5.301, 6.848, 6.433], [4.469, 10.652, 2.21], [0.483, 3.463, 2.915], [0.547, 7.607, 7.764], [9.693, 9.212, 1.678], [2.075, 3.39, 0.085], [3.974, 0.041, 8.211], [3.995, 8.032, 3.184], [7.641, 1.524, 4.403], [9.4, 4.854, 10.582], [8.966, 3.995, 3.262], [1.49, 0.833, 2.172], [7.962, 7.906, 6.829], [0.369, 5.188, 1.048], [10.909, 2.458, 0.441], [3.5, 6.764, 8.423], [5.857, 6.386, 10.247], [2.065, 1.652, 7.706], [7.332, 6.602, 3.228], [5.75, 4.131, 3.56], [7.647, 5.175, 5.659], [7.627, 11.049, 6.725], [5.651, 1.817, 6.854], [9.961, 9.741, 6.624], [2.048, 5.289, 6.977], [5.708, 4.764, 7.709], [10.616, 2.849, 9.061], [9.136, 9.533, 9.394], [6.538, 9.408, 8.527], [7.438, 1.947, 1.65], [10.936, 10.816, 0.295], [0.087, 7.823, 10.632], [2.898, 0.728, 10.749], [7.022, 3.526, 10.054], [8.569, 1.12, 10.485], [10.263, 5.001, 7.238], [2.229, 2.468, 4.748]], "Ta": [[7.039, 6.26, 6.979], [3.956, 5.503, 6.938], [0.272, 9.02, 5.664], [0.057, 4.271, 10.506], [6.412, 0.675, 5.42], [1.943, 10.913, 8.207], [6.739, 1.751, 11.077], [8.258, 9.55, 7.716], [0.126, 5.506, 2.865], [0.398, 6.115, 6.496], [5.093, 4.353, 1.768], [3.637, 10.367, 0.605], [8.275, 7.793, 2.155], [3.876, 3.23, 4.48], [6.484, 2.979, 8.234], [10.377, 1.236, 10.234], [7.525, 5.557, 10.538], [1.453, 7.454, 9.469], [0.009, 10.804, 2.31]]}}, "structure_relaxed_by_dft": {"cubic_cell_side_angstrom": 11.009, "positions_angstrom": {"Ga": [[2.737, 7.241, 1.66], [5.439, 10.549, 9.374], [0.65, 2.928, 4.814], [3.822, 1.919, 7.387], [1.627, 2.536, 1.699], [4.409, 7.493, 9.83], [9.817, 9.042, 10.851], [8.914, 2.207, 3.032], [9.856, 3.137, 7.286], [7.471, 4.875, 3.763], [2.907, 6.91, 4.266], [3.489, 2.522, 10.347], [5.143, 9.387, 2.982]], "O": [[1.903, 7.476, 5.629], [1.622, 6.413, 2.918], [6.758, 4.806, 1.102], [0.423, 9.624, 3.993], [10.113, 0.811, 2.862], [4.079, 5.826, 1.547], [10.378, 2.255, 5.818], [7.789, 5.98, 8.542], [4.946, 1.723, 4.363], [1.953, 9.355, 9.554], [6.185, 0.046, 0.138], [9.728, 6.688, 2.862], [1.695, 9.094, 1.448], [1.725, 9.949, 6.636], [0.194, 0.259, 8.723], [2.803, 7.196, 10.844], [0.509, 4.877, 4.834], [4.362, 9.281, 10.417], [5.743, 10.185, 4.524], [8.162, 7.15, 0.385], [6.771, 8.989, 2.234], [10.402, 7.251, 5.431], [3.658, 5.345, 4.867], [3.959, 3.536, 6.331], [1.05, 5.479, 9.469], [5.007, 2.713, 0.496], [8.057, 2.917, 7.477], [3.346, 3.353, 2.504], [4.239, 3.081, 8.811], [6.144, 1.356, 9.145], [5.207, 6.845, 6.339], [4.14, 10.438, 1.828], [0.473, 3.241, 2.962], [0.561, 7.593, 7.729], [9.631, 9.118, 1.764], [2.087, 3.409, 0.08], [4.003, 0.03, 8.156], [3.821, 8.02, 3.091], [7.741, 1.628, 4.34], [9.328, 4.849, 10.437], [9.084, 4.082, 3.248], [1.664, 0.629, 1.82], [7.847, 7.925, 6.591], [0.274, 5.055, 1.152], [10.856, 2.417, 0.459], [3.433, 6.799, 8.389], [5.796, 6.438, 10.197], [2.043, 1.652, 7.569], [7.151, 6.559, 3.178], [5.722, 4.109, 3.488], [7.601, 5.11, 5.582], [7.567, 10.985, 6.641], [5.65, 1.777, 6.752], [9.909, 9.65, 6.619], [2.035, 5.127, 7.036], [5.674, 4.81, 7.642], [10.646, 2.86, 8.997], [9.009, 9.477, 9.307], [6.429, 9.302, 8.479], [7.757, 2.071, 1.61], [10.746, 10.679, 0.262], [10.98, 7.685, 10.571], [2.801, 0.768, 10.377], [6.967, 3.612, 9.916], [8.51, 1.24, 10.1], [10.139, 4.951, 7.267], [2.317, 2.258, 4.728]], "Ta": [[6.969, 6.271, 6.843], [3.91, 5.483, 6.909], [0.344, 8.892, 5.75], [0.069, 4.225, 10.45], [6.437, 0.741, 5.254], [2.015, 10.865, 8.207], [6.827, 1.748, 0.052], [8.132, 9.488, 7.626], [10.925, 5.298, 2.961], [0.418, 5.993, 6.496], [5.035, 4.311, 1.708], [2.93, 10.214, 0.484], [8.15, 7.752, 2.153], [3.872, 3.214, 4.406], [6.377, 2.997, 8.163], [10.326, 1.19, 10.103], [7.462, 5.558, 10.404], [1.389, 7.402, 9.45], [0.16, 10.442, 2.282]]}}, "run_times": ["melt and quench on the learned potential PET-MAD-S 1.6, 5 runs (98 to 99 atoms): 7,980 to 10,892 s each on 4 vCPUs (AMD EPYC).", "r²SCAN+rVV10 relaxation in VASP, 6 runs (98 to 99 atoms): 899 to 3,610 s each on 16 vCPUs (AMD EPYC, Intel Xeon).", "r²SCAN response to a field in VASP, 4 runs (98 to 99 atoms): 2,149 to 3,326 s each on 16 vCPUs (AMD EPYC).", "r²SCAN+rVV10 force constants in VASP, 4 runs (98 to 99 atoms): 1,285 to 1,886 s each on 16 vCPUs (AMD EPYC).", "r²SCAN+rVV10 elastic constants in VASP, 6 runs (98 to 99 atoms): 1,029 to 2,444 s each on 16 vCPUs (AMD EPYC).", "HSE06 levels in VASP, 4 runs (98 to 99 atoms): 239 to 566 s each on 16 vCPUs (AMD EPYC, Intel Xeon).", "r²SCAN optical spectrum in VASP, 4 runs (98 to 99 atoms): 518 to 946 s each on 16 vCPUs (AMD EPYC, Intel Xeon).", "melt and quench on the learned potential PET-MAD-S 1.6 (with VASP's single points, to correct its pressure) (99 atoms): 8,889 s on 4 vCPUs (AMD EPYC)."]}